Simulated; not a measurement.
{"formula": "SrPd2Bi2", "space_group": "P2_1/m", "property": "band gap", "method": {"name": "HSE06, without phonons or spin–orbit coupling, but for the values that name the coupling", "program": "dft", "known_error": "In our tests HSE06 closed several narrow gaps, of up to 0.3 eV, and an optical one of 0.75 eV. A zero can also be false where the real crystal has a lower symmetry."}, "structure": {"cell": {"a": 4.898, "b": 4.765, "c": 10.77, "beta": 91.87}, "sites": [["Sr", "2e", 0.2387, 0.25, 0.238], ["Pd", "2e", 0.2538, 0.25, 0.6292], ["Pd", "2e", 0.8103, 0.25, 0.0001], ["Bi", "2e", 0.2924, 0.25, 0.8795], ["Bi", "2e", 0.7484, 0.25, 0.5041]], "relaxed_in": "r²SCAN+rVV10", "starting_structure": "a calculated one from the Materials Project"}, "values": {"band_gap_eV": 0.0, "band_gap_with_spin_orbit_eV": 0.0}, "measured": ["Measured on SrPd2Bi2 (CaBe2Ge2 type, P4/nmm): band gap 0 eV (a metal, no gap)."], "ground_state": {"method": "r²SCAN+rVV10", "program": "dft", "energy_above_hull_meV_per_atom": 0, "band_gap_eV": 0.0, "band_gap_with_spin_orbit_eV": 0.0, "magnetic_order": "none"}, "notes_on_the_results": {"notes": ["When HSE06 is made self-consistent with spin–orbit coupling, there is still no gap."]}, "run_times": {"this_property": ["HSE06 single point with band energies (10 atoms, 64 k-points, bands at 8 k-points): 3.2 min on 16 vCPUs (AMD EPYC).", "r²SCAN+SOC single point with band energies (10 atoms, 100 k-points, with a search for the band edges over many further k-points): 31 s on 16 vCPUs (AMD EPYC).", "HSE06+SOC single point with band energies (10 atoms, 64 k-points, bands at 4 k-points): 35 min on 32 vCPUs (AMD EPYC).", "r²SCAN single point (10 atoms, 40 k-points): 6 s on 4 vCPUs (AMD EPYC).", "r²SCAN single point (10 atoms, 360 k-points): 11 s on 16 vCPUs (AMD EPYC).", "r²SCAN single point with band energies (10 atoms, 168 k-points, bands at 232 k-points): 15 s on 16 vCPUs (AMD EPYC).", "Together these used 20 vCPU-hours."]}}